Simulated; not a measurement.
{"formula": "Au2VBr6", "space_group": "C2/c", "property": "Bader charges", "method": {"name": "r²SCAN+U+rVV10 (U = 1 eV on V), with Bader's analysis of the density", "program": "our DFT code", "known_error": "In our tests on over 100 crystals, our DFT code's and VASP's mean charges of an element differed by 0.01 e in the median, and by about 0.3 e at most, in perchlorates, where our DFT code's match a calculation with all the electrons."}, "notes": ["Sites are numbered by element in the order of the structure's list, and are given only where an element's atoms differ by 0.05 e or more.", "A Bader charge is not an oxidation state: in a salt it's usually smaller, and in an alloy it also counts how the atoms share the space.", "Our own script averages the atoms' charges, and gives any maximum of the density on a bond between two like atoms of a non-metal or metalloid to those atoms.", "Electrons between the atoms, as in an electride, count as an atom's unless the density has a maximum there.", "The values leave out spin–orbit coupling.", "The remaining notes are on the crystal's structure and ground state.", "r²SCAN+U+rVV10 can choose the wrong magnetic order, or give one to a crystal that really has none."], "caution": "The crystal's structure or ground state is in some doubt; see the notes after the results.", "structure": {"cell": {"a": 12.63, "b": 13.094, "c": 6.163, "beta": 92.75}, "sites": [["Au", "8f", 0.1178, 0.0022, 0.3145], ["V", "4e", 0, 0.4158, 0.25], ["Br", "8f", 0.1096, 0.4324, 0.6], ["Br", "8f", 0.1225, 0.3011, 0.1072], ["Br", "8f", 0.1223, 0.1444, 0.5707]], "relaxed_in": "r²SCAN+U+rVV10 (U = 1 eV on V)", "starting_structure": "a calculated one from the Alexandria database"}, "values": {"mean_charges_e": {"Au": 0.24, "V": 1.68, "Br": -0.36}, "charges_of_unlike_sites_e": {"Br1": -0.5, "Br2": -0.41, "Br3": -0.17}, "mean_basin_volumes_Å3": {"Au": 26.9, "V": 9.6, "Br": 31.8}}, "ground_state": {"method": "r²SCAN+U+rVV10", "program": "our DFT code", "energy_above_hull_meV_per_atom": 93, "magnetic_order": "ferromagnetic", "kind_of_order_is_decided_in_this_method": false}, "notes_on_the_results": {"notes": ["The remaining notes are on the crystal's structure and ground state.", "The magnetic order is undecided, since the lowest states are too close to rank with confidence.", "The crystal comes out as a metal with its U, which suits insulators: a U favours moments, and an order of charges or orbitals that would open a gap can be missed."]}, "run_times": {"this_property": ["Our DFT code, r²SCAN+U+rVV10 single point with Bader charges (18 atoms, 192 k-points, spin-polarised): 91 s on 16 vCPUs (AMD EPYC)."]}}